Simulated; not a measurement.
{"material": "amorphous GeO₂", "defect": "S in place of O", "method": "These results are calculated by density functional theory, in the hybrid HSE06 unless a key names another functional. The film is modelled by 6 periodic cells, with no surface, which were chosen from 11 for a low energy and a wide gap. First the learned potential PET-MAD-S 1.6 quenched them from the melt at about 60 K/ps, with springs to keep hot anions from pairing. r²SCAN then aged each by keeping whichever of over 100 local disturbances lowered it, and r²SCAN+rVV10 relaxed it to zero stress. Plain r²SCAN then relaxed its atoms once more. Each site is a random O atom of a cell. The film only relaxes about the defect, and isn't melted or annealed with it, so an impurity that was there during growth may be bonded otherwise. Our plane-wave PAW DFT code relaxed each charge at fixed volume and spin, first in r²SCAN (500 eV) from distorted starts and from the neighbouring charges' structures, and then in HSE06 (450 eV) from the best of those, at the k-point (¼, ¼, ¼), with Γ too for the band edges. Spin–orbit coupling and zero-point motion are left out. Charged cells have Kumagai and Oba's correction, and vertical levels that of Gake et al., both in our own code, with the film's dielectric constants from perturbation theory in r²SCAN, at Γ in one to three of its cells.", "known_error": "In our tests, mostly on vacancies, H and main-group guests in oxides and nitrides, a site's thermodynamic level in HSE06 moved by 0.05 eV in VASP at the same structures (root mean square), by 0.2 in a cell four times as large, and by 0.2 with 60% more starts, which moved a mean of six sites by 0.1. Most hardly moved, and a few by 1 eV or more. Those starts moved HSE06's vertical levels by 0.4 eV, and formation energies in both HSE06 and r²SCAN by 0.2, apart from two sites in Si₃N₄. Where we compared them, HSE06's gaps of such cells lay from about 1.5 eV under measured ones (SiO₂ and AlN) to about 1 over (Nb₂O₅), so whether a level near an edge is in a real film's gap isn't settled.", "check_against_measurements": "In HSE06, eleven vertical levels in amorphous oxides were 0.9 eV from measured absorption, photoemission and detrapping energies (root mean square), which misses our bar of 0.6, though an absorption also has the attraction that these leave out. The error in a change was 1.2 eV, against 2.1 for predicting none. HSE06's thermodynamic levels in two silicate glasses failed against redox potentials in melts: under 80% of pairs were in order, and changes were worse than predicting none. A melt compensates each charge and these cells don't, and the errors follow the defect's charge, by about 1 eV for each unit.", "definitions": "A level is the Fermi level at which two relaxed charges are equal in energy, whatever barrier lies between them. A vertical level keeps the atoms of its first charge, and has no attraction between electron and hole. Each method's edges are its own highest filled and lowest empty levels of the same cell with nothing added. They can be tail states, and they and the film's own traps can lie on the miscoordinated atoms that a fast quench leaves. U is the level at which a charge gains an electron less that at which it loses one. It is given only at sites where every carrier is on or beside the defect, so its mean needn't be the difference of the mean levels. A carrier counts as spread if under about half of it lies in a sphere of 15 atoms' volume. So small a cell can't hold a shallow, hydrogen-like state. A state with no unpaired electron is spin-restricted. Each method has its own state of each charge, which is the lowest that it found, except that one with a spread carrier has to be 0.7 eV lower to count, and one with a carrier trapped elsewhere 0.5 eV. Charges that weren't tried can be lower, as the film itself can trap further carriers. A bond is any contact within 0.45 Å of the covalent radii's sum that no third atom bridges at over 80°. Formation energies have the Fermi level at the method's own valence edge, and exchange atoms with orthorhombic S₈ and O₂ molecules. They leave out what the glass itself gained, where undoing the defect shows a gain. An atom's spin or share is that in its Voronoi cell.", "charges_tried": ["+2", "+1", "0", "−1"], "site": "5 of 6", "place_angstrom": [0.27, 5.69, 3.72], "bonds_of_the_O_that_was_there_in_r2scan": "Ge at 1.75, Ge at 1.76 Å", "the_host_cells_atoms_by_number_of_bonds_in_r2scan": {"Ge": {"4": 36}, "O": {"2": 72}}, "structure_before_relaxing_made_from_the_r2scan_host": {"lattice_angstrom": [[12.326, -0.205, -0.277], [-0.206, 11.805, -0.128], [-0.279, -0.127, 11.4]], "positions_angstrom": {"Ge1": [4.34, 6.1, 3.84], "Ge2": [3.3, 0.14, 9.24], "Ge3": [2.19, 4.35, 8.9], "Ge4": [5.08, 2.06, 2.57], "Ge5": [4.16, 5.97, 7.0], "Ge6": [8.89, 7.92, 3.61], "Ge7": [11.45, 9.47, 8.55], "Ge8": [5.05, 1.23, 6.77], "Ge9": [4.36, 2.43, 10.8], "Ge10": [7.1, 5.72, 4.65], "Ge11": [1.97, 9.57, 7.82], "Ge12": [6.59, 3.94, 7.17], "Ge13": [1.63, 4.59, 3.51], "Ge14": [11.07, 9.94, 3.8], "Ge15": [8.91, 7.89, 9.43], "Ge16": [0.25, 2.47, 1.56], "Ge17": [8.96, 4.91, 8.85], "Ge18": [4.72, 11.15, 3.91], "Ge19": [4.97, 8.71, 7.75], "Ge20": [1.49, 6.27, 11.2], "Ge21": [6.52, 8.93, 5.05], "Ge22": [4.21, 7.78, 1.2], "Ge23": [-0.07, 11.8, -0.16], "Ge24": [9.91, 2.14, 8.42], "Ge25": [1.78, 11.07, 4.94], "Ge26": [0.57, 1.84, 8.25], "Ge27": [-0.16, 6.57, 2.27], "Ge28": [1.33, 9.04, 0.97], "Ge29": [6.85, 10.15, 9.62], "Ge30": [10.08, 4.5, 0.68], "Ge31": [7.22, 1.48, 10.13], "Ge32": [10.77, -0.15, 6.56], "Ge33": [2.85, 2.35, 4.96], "Ge34": [10.52, 0.23, 1.87], "Ge35": [8.05, 2.21, 1.78], "Ge36": [7.4, 8.48, 0.58], "O37": [3.23, 10.33, 4.32], "O38": [3.37, 3.57, 9.93], "O39": [3.03, 5.42, 2.92], "O40": [0.95, 1.52, 0.26], "O41": [9.11, 6.57, 8.31], "O42": [0.83, 5.72, 1.1], "O43": [0.9, 7.92, 10.92], "O44": [11.26, 3.22, 0.68], "O45": [4.82, 0.31, 2.57], "O46": [10.51, 10.1, 7.22], "O47": [8.13, 7.38, 10.91], "O48": [8.25, 8.95, 4.89], "O49": [11.92, 1.11, 2.44], "O50": [7.26, 4.5, 8.68], "O51": [7.61, 4.64, 5.91], "O52": [4.96, 4.43, 6.87], "O53": [1.84, 3.76, 5.03], "O54": [7.19, -0.01, 9.24], "O55": [3.48, 6.52, 0.2], "O56": [4.59, 0.12, 8.04], "O57": [5.86, 2.55, 9.88], "O58": [3.05, 9.11, 1.33], "O59": [0.45, 8.76, 8.11], "O60": [2.81, 5.73, 8.04], "O61": [5.49, 0.42, 5.3], "O62": [8.57, 6.21, 3.86], "O63": [5.26, 9.51, 9.26], "O64": [1.95, 0.91, 4.52], "O65": [11.51, 1.82, 9.05], "O66": [6.77, 2.4, 2.94], "O67": [8.04, 8.41, 2.18], "O68": [6.19, 7.2, 5.11], "O69": [1.93, 1.17, 9.05], "O70": [0.47, 10.14, 4.3], "O71": [5.85, 9.59, 6.51], "O72": [3.6, 6.4, 5.4], "O73": [4.69, 7.49, 2.85], "O74": [10.52, 8.55, 9.69], "O75": [5.76, 5.04, 3.75], "O76": [10.76, 0.04, 0.12], "O77": [9.85, 3.79, 7.83], "O78": [0.74, 10.65, 0.89], "O79": [4.7, 2.92, 1.1], "O80": [6.48, 2.19, 7.13], "O81": [3.96, 0.72, 10.73], "O82": [5.35, 7.01, 7.78], "O83": [0.32, 8.25, 2.21], "O84": [8.77, 2.19, 9.74], "O85": [7.5, 10.12, -0.07], "O86": [5.73, 8.04, 0.39], "O87": [-0.04, 0.96, 6.87], "O88": [5.91, 9.89, 3.72], "O89": [9.18, 1.11, 2.51], "O90": [10.6, 8.24, 3.83], "O91": [9.54, 0.94, 7.18], "O92": [7.43, 1.29, 0.43], "O93": [7.95, 9.15, 8.67], "O94": [2.52, 10.31, 9.31], "O95": [3.27, 8.54, 7.31], "O96": [9.59, 4.95, 10.46], "O97": [1.19, 3.42, 7.83], "O98": [1.78, 10.89, 6.68], "O99": [1.07, 5.17, 9.96], "O100": [1.54, 3.29, 2.34], "O101": [10.51, 5.95, 1.6], "O102": [3.54, 2.09, 6.54], "O103": [10.4, 10.38, 2.26], "O104": [-0.26, 11.12, 9.6], "O105": [10.32, 11.2, 4.77], "O106": [8.61, 3.82, 1.36], "O107": [4.12, 2.75, 3.84], "S108": [0.27, 5.69, 3.72]}}, "gap_in_hse06_ev": 5.19, "gap_in_r2scan_ev": 3.9, "levels": [{"charges": "+2/+1", "above_valence_edge_in_hse06_ev": 1.93, "below_conduction_edge_in_hse06_ev": 3.27, "above_valence_edge_in_r2scan_ev": 0.89}, {"charges": "+1/0", "above_valence_edge_in_hse06_ev": 0.99, "below_conduction_edge_in_hse06_ev": 4.2, "above_valence_edge_in_r2scan_ev": 0.2}, {"charges": "0/−1", "above_valence_edge_in_hse06_ev": 5.91, "below_conduction_edge_in_hse06_ev": -0.71, "above_valence_edge_in_r2scan_ev": 4.85, "notes_on_hse06": ["Here it lies above the conduction edge, so charge −1 is at best metastable.", "Here the spin changes on the atoms beside the S, and hardly on the S itself."]}, {"charges": "+2/0", "above_valence_edge_in_hse06_ev": 1.46, "below_conduction_edge_in_hse06_ev": 3.73, "above_valence_edge_in_r2scan_ev": 0.54}], "vertical_levels": [{"from_charge": "+1", "to_charge": "0", "above_valence_edge_in_hse06_ev": 2.16, "below_conduction_edge_in_hse06_ev": 3.04}, {"from_charge": "0", "to_charge": "+1", "above_valence_edge_in_hse06_ev": -0.04, "below_conduction_edge_in_hse06_ev": 5.23, "notes_on_hse06": ["Here it lies within the valence band."]}, {"from_charge": "−1", "to_charge": "0", "above_valence_edge_in_hse06_ev": 3.72, "below_conduction_edge_in_hse06_ev": 1.47}], "u_by_charge_in_hse06_ev": {"+1": -0.93, "0": 4.91}, "states_in_hse06": [{"charge": "+2", "unpaired_electrons": 0, "carriers": "on or beside the defect", "lowest_of_the_charges_tried_at_fermi_levels": "below 1.46 eV", "formation_energy_in_r2scan_ev": 0.78, "correction_included_in_hse06_ev": 1.05, "bonds_of_the_added_S": "O at 1.65, Ge at 2.22 Å", "new_bonds_between_anions": ["O101–S108 at 1.65 Å"], "other_minima": [{"uncorrected_energy_over_this_in_hse06_ev": 0.97, "unpaired_electrons": 2}], "unpaired_electrons_tried_in_either_method": [0, 2], "starts": {"HSE06": 2, "r²SCAN": 13}, "largest_force_ev_per_angstrom": 0.029, "relaxed_positions_of_atoms_that_moved_over_0.15_angstrom": {"Ge1": [4.35, 6.44, 3.86], "Ge10": [6.97, 5.69, 4.39], "Ge12": [6.62, 3.94, 6.92], "Ge13": [2.38, 3.91, 3.15], "Ge14": [11.1, 9.94, 3.96], "Ge15": [9.02, 7.91, 9.54], "Ge16": [0.26, 2.53, 1.23], "Ge17": [8.85, 4.88, 8.97], "Ge20": [1.59, 6.41, 10.99], "Ge22": [4.42, 7.83, 0.96], "Ge23": [0.02, 11.67, -0.17], "Ge25": [1.84, 10.85, 4.98], "Ge27": [1.05, 6.58, 2.47], "Ge28": [1.82, 9.18, 0.83], "Ge30": [10.09, 4.32, 0.69], "Ge33": [2.75, 2.13, 5.07], "Ge35": [8.07, 1.99, 1.89], "Ge36": [7.58, 8.56, 0.69], "O37": [3.18, 10.19, 4.08], "O39": [2.66, 5.65, 3.05], "O40": [1.01, 1.41, 0.13], "O41": [9.08, 6.53, 8.49], "O42": [0.89, 5.92, 0.89], "O43": [1.11, 8.1, 10.81], "O44": [11.42, 3.35, 0.18], "O47": [8.48, 7.56, 11.15], "O48": [8.14, 8.76, 5.07], "O49": [11.83, 1.5, 2.3], "O50": [7.23, 4.46, 8.45], "O51": [7.58, 4.62, 5.6], "O52": [5.03, 4.49, 6.5], "O53": [1.7, 3.49, 4.7], "O58": [3.57, 9.36, 0.77], "O59": [0.46, 8.83, 7.95], "O60": [2.86, 5.59, 7.91], "O61": [4.98, 0.57, 5.16], "O62": [8.38, 6.29, 3.57], "O64": [1.94, 0.71, 4.56], "O67": [8.17, 8.79, 2.3], "O68": [5.99, 7.21, 4.77], "O70": [0.42, 9.92, 4.73], "O73": [4.31, 7.7, 2.71], "O74": [10.65, 8.5, 9.64], "O75": [5.52, 5.14, 3.53], "O76": [10.88, -0.06, 0.17], "O77": [9.91, 3.82, 8.06], "O78": [0.95, 10.65, 0.91], "O80": [6.47, 2.19, 6.92], "O82": [5.43, 6.94, 7.64], "O83": [1.43, 8.26, 2.32], "O85": [7.36, 10.14, 0.0], "O86": [6.09, 7.67, 0.56], "O89": [9.11, 0.73, 2.48], "O92": [7.29, 1.35, 0.48], "O95": [3.27, 8.37, 7.5], "O96": [9.04, 4.87, 10.71], "O98": [2.16, 10.82, 6.68], "O99": [1.09, 5.31, 9.78], "O100": [1.7, 3.39, 1.7], "O101": [10.63, 5.65, 1.79], "O102": [3.53, 2.24, 6.58], "O103": [10.93, 10.48, 2.34], "O106": [8.92, 3.49, 1.68], "O107": [3.79, 2.77, 3.57], "S108": [-0.73, 5.6, 3.38]}}, {"charge": "+1", "unpaired_electrons": 1, "carriers": "on or beside the defect", "formation_energy_in_r2scan_ev": 1.68, "correction_included_in_hse06_ev": 0.4, "bonds_of_the_added_S": "Ge at 2.29, Ge at 2.33 Å", "atoms_with_most_spin": [{"atom": "S108", "spin": 0.91}], "unpaired_electrons_tried_in_either_method": [1], "starts": {"HSE06": 1, "r²SCAN": 14}, "largest_force_ev_per_angstrom": 0.028, "relaxed_positions_of_atoms_that_moved_over_0.15_angstrom": {"Ge13": [1.77, 4.47, 3.46], "Ge27": [-0.24, 6.81, 2.14], "Ge28": [1.4, 9.13, 0.84], "O42": [0.9, 5.87, 1.24], "O44": [11.35, 3.38, 0.55], "O49": [11.93, 1.28, 2.39], "O53": [1.8, 3.58, 4.95], "O70": [0.49, 10.01, 4.41], "O78": [0.87, 10.75, 0.73], "O83": [0.25, 8.46, 2.05], "O99": [1.1, 5.1, 10.09], "O100": [1.57, 3.38, 2.15], "O103": [10.6, 10.43, 2.22], "S108": [0.17, 5.98, 4.23]}}, {"charge": "0", "unpaired_electrons": 0, "lowest_of_the_charges_tried_at_fermi_levels": "above 1.46 eV", "formation_energy_in_r2scan_ev": 1.87, "bonds_of_the_added_S": "Ge at 2.18, Ge at 2.19 Å", "unpaired_electrons_tried_in_either_method": [0], "starts": {"HSE06": 1, "r²SCAN": 9}, "largest_force_ev_per_angstrom": 0.021, "relaxed_positions_of_atoms_that_moved_over_0.15_angstrom": {"Ge27": [-0.26, 6.75, 2.29], "O42": [0.88, 5.85, 1.3], "O78": [0.85, 10.74, 0.77], "O83": [0.2, 8.43, 2.08], "O99": [1.09, 5.1, 10.13], "O101": [10.47, 6.08, 1.45], "S108": [0.01, 5.87, 4.26]}}, {"charge": "−1", "unpaired_electrons": 1, "carriers": "on or beside the defect", "formation_energy_in_r2scan_ev": 6.72, "correction_included_in_hse06_ev": 0.21, "bonds_of_the_added_S": "Ge at 2.14, Ge at 2.29 Å", "atoms_with_most_spin": [{"atom": "Ge27", "spin": 0.44, "from_the_added_atom_angstrom": 2.3, "bonds": "O at 1.82, O at 1.92, O at 1.94, S at 2.29 Å"}, {"atom": "O83", "spin": 0.17, "from_the_added_atom_angstrom": 3.3, "bonds": "Ge at 1.73, Ge at 1.94 Å"}, {"atom": "O101", "spin": 0.11, "from_the_added_atom_angstrom": 3.1, "bonds": "Ge at 1.71, Ge at 1.92 Å"}], "unpaired_electrons_tried_in_either_method": [1], "starts": {"HSE06": 1, "r²SCAN": 13}, "largest_force_ev_per_angstrom": 0.047, "relaxed_positions_of_atoms_that_moved_over_0.15_angstrom": {"Ge20": [1.47, 6.35, 11.4], "Ge27": [-0.3, 7.01, 2.27], "Ge28": [1.7, 9.19, 0.96], "O42": [0.71, 5.9, 1.25], "O43": [1.05, 8.01, 10.98], "O58": [3.47, 9.29, 1.01], "O67": [8.23, 8.53, 2.18], "O70": [0.43, 10.09, 4.6], "O73": [4.53, 7.56, 2.92], "O78": [1.03, 10.79, 0.83], "O83": [1.09, 8.37, 2.35], "O86": [5.95, 7.71, 0.54], "O89": [9.19, 0.96, 2.45], "O90": [10.59, 8.29, 3.98], "O97": [1.14, 3.5, 7.95], "O98": [2.0, 10.92, 6.68], "O99": [1.11, 5.21, 10.13], "O103": [10.64, 10.38, 2.29], "S108": [-0.01, 5.94, 4.27]}}]}